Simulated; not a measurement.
{"formula": "Ag2In3Ga9", "space_group": "Immm", "property": "electric field gradients and quadrupole couplings", "method": {"name": "r²SCAN", "program": "dft", "known_error": "In our tests on 74 crystals, 83 quadrupole couplings of various elements lay typically 10% from the measured ones, and within 25% four times in five, though small ones can be far off."}, "notes": ["The gradients are for atoms at rest. Vzz is the tensor's principal value of largest size. A coupling is the size of eQVzz/h, for the isotope's tabulated quadrupole moment Q (Stone, IAEA, INDC(NDS)-0833, 2021). A site's number counts its element's sites in the structure's order.", "Spin–orbit coupling is left out, which can move the gradients at and beside In. In our tests it moved some heavy elements' by next to nothing, and Bi's in Bi₂Se₃ by over half.", "At Ag, In1 and In2, a coarser mesh of k-points may change the gradient by up to a quarter, or by 0.04 × 10²¹ V/m² where it is small."], "caution": "Some of these results are doubtful; see the notes after them.", "structure": {"cell": {"a": 4.241, "b": 10.41, "c": 12.565}, "sites": [["Ag", "4g", 0, 0.2952, 0], ["In", "2b", 0, 0.5, 0.5], ["In", "4j", 0.5, 0, 0.3191], ["Ga", "2c", 0.5, 0.5, 0], ["Ga", "8l", 0, 0.1234, 0.1631], ["Ga", "8l", 0, 0.217, 0.358]], "relaxed_in": "r²SCAN", "starting_structure": "a calculated one from the Alexandria database"}, "values": {"sites": {"Ag": {"Vzz_1e21_V_per_m2": 3.17, "asymmetry": 0.77}, "In1": {"Vzz_1e21_V_per_m2": 4.57, "asymmetry": 0.15, "isotope": "115In", "quadrupole_coupling_size_MHz": 85.4, "highest_NQR_line_MHz": 14.2}, "In2": {"Vzz_1e21_V_per_m2": 2.55, "asymmetry": 0.17, "isotope": "115In", "quadrupole_coupling_size_MHz": 47.6, "highest_NQR_line_MHz": 7.92}, "Ga1": {"Vzz_1e21_V_per_m2": 2.53, "asymmetry": 0.07, "Vzz_axis": "along a", "isotope": "69Ga", "quadrupole_coupling_size_MHz": 10.4, "highest_NQR_line_MHz": 5.22}, "Ga2": {"Vzz_1e21_V_per_m2": -3.22, "asymmetry": 0.85, "Vzz_axis": "along b (towards a neighbouring Ga)", "isotope": "69Ga", "quadrupole_coupling_size_MHz": 13.3, "highest_NQR_line_MHz": 7.42}, "Ga3": {"Vzz_1e21_V_per_m2": 2.97, "asymmetry": 0.08, "Vzz_axis": "towards a neighbouring Ga", "isotope": "69Ga", "quadrupole_coupling_size_MHz": 12.3, "highest_NQR_line_MHz": 6.16}}}, "ground_state": {"method": "r²SCAN", "program": "dft", "energy_above_hull_meV_per_atom": 86, "magnetic_order": "none"}, "notes_on_the_results": {"notes": ["At Ga1, a coarser mesh of k-points changes the gradient by 9%.", "At Ga2, a coarser mesh of k-points changes the gradient by 5%.", "By Löwdin's projections, Ga1's p orbital along the axis of Vzz holds 0.70 electrons, and the two across it 0.69 each on average; Ga2's p orbital along the axis of Vzz holds 0.72 electrons, and the two across it 0.68 each on average; Ga3's p orbital along the axis of Vzz holds 0.62 electrons, and the two across it 0.70 each on average. These counts move charge from anions to cations, so they compare only between sites with like neighbours, and to about 0.03 electron. In our tests an imbalance of under 0.2 electron followed the gradient poorly.", "Where the asymmetry is near 1, Vzz's sign and axis say little."]}, "run_times": {"this_property": ["r²SCAN single point with electric field gradients, 2 runs (14 atoms): 13 s (324 k-points) and 32 s (648 k-points) on 16 vCPUs.", "r²SCAN single point (14 atoms, 324 k-points): 25 s on 16 vCPUs (Intel Xeon).", "Together these used 19 vCPU-minutes."]}}